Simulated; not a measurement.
{"formula": "TlAsS2O8", "space_group": "R-3", "property": "spin–orbit splittings at the band edges", "method": {"name": "r²SCAN with spin–orbit coupling", "program": "dft", "known_error": "In our tests on 11 semiconductors with no atom heavier than tellurium, r²SCAN's split-off energies were typically 5% under the measured ones (in Carrier and Wei, arXiv:cond-mat/0403409), while its gaps are usually too narrow, and its spin splittings have had only one test against measurement (Sakano et al., arXiv:1205.3005)."}, "notes": ["The bands, and so the gap, were made self-consistent with spin–orbit coupling, with no atom moved.", "The crystal has an inversion, which with time reversal keeps every level twofold, so no band's spins are split.", "The remaining notes are on the crystal's structure and ground state.", "The gap in r²SCAN is typically 20 to 30% too narrow, by our tests.", "With spin–orbit coupling a gap in r²SCAN is usually too narrow, so it needn't be nearer the real one than the gap without."], "structure": {"cell": {"a": 4.907, "c": 24.987}, "sites": [["Tl", "3a", 0, 0, 0], ["As", "3b", 0, 0, 0.5], ["S", "6c", 0, 0, 0.2379], ["O", "6c", 0, 0, 0.2961], ["O", "18f", 0.0132, 0.293, 0.2176]], "relaxed_in": "r²SCAN", "starting_structure": "a calculated one from the Alexandria database"}, "values": {"r²SCAN_gap_without_the_coupling_eV": 4.39, "r²SCAN_gap_with_the_coupling_eV": 4.22, "valence_top_at": "Γ", "conduction_bottom_at": "Γ", "valence_spin_splitting_meV": 0, "valence_spin_splitting_coefficient_α_eV_Å": 0, "conduction_spin_splitting_meV": 0, "conduction_spin_splitting_coefficient_α_eV_Å": 0}, "ground_state": {"method": "r²SCAN", "program": "dft", "energy_above_hull_meV_per_atom": 45, "magnetic_order": "none"}, "notes_on_the_results": {"notes": ["Without the coupling, the conduction edge at Γ has three levels within 143 meV. With it, the second pair of levels there lies 224 meV higher than the first, and the third 414 meV higher. The closest fit to one threefold level has a split-off energy of 299 meV. That doesn't count as a value, since the fit misses one of the levels by 58 meV.", "Without the coupling, the valence edge isn't a threefold level that lies clear of the other bands, so it gets no split-off energy."]}, "run_times": {"this_property": ["r²SCAN+SOC single point with band energies (12 atoms, 64 k-points, with a search for the band edges over many further k-points): 10 s on 16 vCPUs (Intel Xeon)."]}}